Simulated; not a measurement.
{"formula": "Er3Al5O12", "space_group": "Ia-3d", "property": "sound speeds, the Debye temperature, and rough estimates of the thermal conductivity", "method": {"name": "Christoffel's equation for sound, starting from the crystal as relaxed in LDA", "program": "dft", "run_in": "LDA", "by_quantity": ["Debye temperature, longitudinal speed of sound, transverse speed of sound: LDA, from the elastic constants"], "in_general": "The elastic constants, from strained cells in the ground state's own method, give the speeds and the Debye temperature. Cahill's model gives the conductivity of a glass, and Slack's formula a rough one for the crystal, with no scattering calculated and the anharmonicity guessed from Poisson's ratio. In our test on 51 measured crystals, with r²SCAN's elastic constants, Slack's was typically off by a factor of 2.6, either way. The ground state's own program gives the stresses. Our own scripts fit the elastic constants to them, and apply the published formulas.", "caveats": ["Our PAW files hold the 4f electrons of Er in the core, as those of a trivalent ion, so its 4f moments and levels are left out unless a method treats that shell by name."]}, "structure": {"cell": {"a": 11.805}, "sites": [["Er", "24c", 0.125, 0, 0.25], ["Al", "16a", 0, 0, 0], ["Al", "24d", 0.375, 0, 0.25], ["O", "96h", 0.0297, 0.0529, 0.6492]], "relaxed_in": "LDA", "starting_structure": "a measured one from the Crystallography Open Database"}, "values": {"longitudinal_sound_speed_of_a_polycrystal_in_km/s": 7.3, "shear_sound_speed_of_a_polycrystal_in_km/s": 4.16, "Debye_mean_of_the_sound_speeds_in_km/s": 4.62, "highest_sound_speed_in_any_direction_in_km/s": 7.31, "lowest_sound_speed_in_any_direction_in_km/s": 4.14, "acoustic_impedance_of_a_polycrystal_in_MRayl": 48.8, "Debye_temperature_from_the_elastic_constants_in_K": 633, "least_lattice_thermal_conductivity_at_300_K_by_Cahill's_model_in_W/(m_K)": 1.42, "lattice_thermal_conductivity_at_300_K_by_Slack's_formula_in_W/(m_K)": 5.5}, "notes_on_the_results": {"notes": ["Sound, from the elastic constants by the DFT code's LDA: in a polycrystal 7.30 km/s lengthwise and 4.16 in shear, from a bulk modulus of 202 GPa, a shear modulus of 116 GPa and a density of 6.69 g/cm³. Its acoustic impedance is 48.8 MRayl.", "The three waves' speeds in km/s are 7.29, 4.17 and 4.17 along a. Over all directions they range from 4.14 to 7.31.", "Debye temperature: 633 K, from a mean speed of 4.62 km/s, which is over the single crystal's directions and weights the slowest waves most.", "Cahill's model gives 1.42 W/(m K) at 300 K for the conductivity that its lattice would have as a glass, which is roughly the least that it could have.", "Slack's formula gives 5.5 W/(m K) at 300 K, for 80 atoms in the primitive cell and a Grüneisen parameter of 1.55, which is only guessed from Poisson's ratio, 0.26. No scattering of phonons was calculated."]}, "run_times": {"this_calculation": ["LDA relaxation in a fixed cell for the elastic constants, 2 runs (80 atoms, 3×3×3 k-mesh, 6 steps): 1.9 to 2.0 min each on 16 vCPUs (Intel Xeon)."]}}